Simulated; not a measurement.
{"series": "The resistance of grain boundaries in Au (fcc): symmetric tilt about [-111]", "what_changes": "the tilt angle, which is 0° on (110). A member keeps its usual name, which may be another description of the same boundary.", "about": "These values are gathered from the members' own records, and the series may have further members that aren't given here. A pair of members is compared in the methods that have both. The methods disagree on it if two put it in opposite orders, each by more than any stated margin, and it's otherwise too close to tell if one is within that margin. Signs are counted likewise. A percentage is null where the mean size is within the margin. Agreement between methods doesn't show that they're right.", "quantities": [{"quantity": "the specific resistance at 300 K, in fΩ m²", "methods_and_checks": ["Landauer transmission from plane-wave DFT, in r²SCAN, PBEsol, LAK (the meta-GGA of Lebeda, Aschebrock and Kümmel) and PBEsol+SOC (with spin–orbit coupling), across one flat, ordered boundary that r²SCAN relaxed from potentials' proposals. The resistance leaves out the perfect crystals' ballistic one. This method missed its lab check. As a share of what measured polycrystals show for each boundary crossed, which is itself uncertain by up to twofold, the median resistance of clean coincidence boundaries was about 90% in Al, 20% in Cu and 20% in Ni. Against less certain measurements it was about 50% in Au and 80% in Mo. Aluminium's coherent twin resisted 9 times as much as in its one measurement, in each of two programs. Earlier studies by this method missed too, as real boundaries in bulk metals resisted more than the calculated ones."], "members": [{"member": "Σ21 (541)[-111] symmetric tilt boundary, at 21.8°", "note": "The bicrystal in which it was searched was distorted even in its grains' middles, so thicker grains may have another form.", "r²SCAN": 0.123, "PBEsol": 0.134, "LAK": 0.115, "PBEsol+SOC": 0.151}, {"member": "Σ13 (431)[-111] symmetric tilt boundary, at 27.8°", "r²SCAN": 0.163, "PBEsol": 0.175, "LAK": 0.152, "PBEsol+SOC": 0.199}, {"member": "Σ7 (321)[-111] symmetric tilt boundary, at 38.2°", "r²SCAN": 0.258, "PBEsol": 0.286, "LAK": 0.234, "PBEsol+SOC": 0.323}, {"member": "Σ19 (532)[-111] symmetric tilt boundary, at 46.8°", "r²SCAN": 0.245, "PBEsol": 0.27, "LAK": 0.223, "PBEsol+SOC": 0.305}, {"member": "Σ3 (112)[1-10] symmetric tilt boundary, at 60.0°", "r²SCAN": 0.195, "PBEsol": 0.205, "LAK": 0.186, "PBEsol+SOC": 0.226}], "agreement": {"margin": 0.02, "all methods": {"on_each_member's_sign": {"agree": 5, "disagree": 0}, "on_each_pair's_order": {"agree": 9, "disagree": 0, "too_close_to_tell": 1}}, "PBEsol against r²SCAN": {"on_each_member's_sign": {"agree": 5, "disagree": 0}, "on_each_pair's_order": {"agree": 9, "disagree": 0, "too_close_to_tell": 1}, "mean_difference": 0.0172, "mean_absolute_difference_as_percent_of_the_mean_size": 8.7, "mean_absolute_difference_in_changes_between_members_as_percent_of_their_mean_size": 14.2}, "LAK against r²SCAN": {"on_each_member's_sign": {"agree": 5, "disagree": 0}, "on_each_pair's_order": {"agree": 9, "disagree": 0, "too_close_to_tell": 1}, "mean_difference": -0.0148, "mean_absolute_difference_as_percent_of_the_mean_size": 7.5, "mean_absolute_difference_in_changes_between_members_as_percent_of_their_mean_size": 12.8}, "PBEsol+SOC against r²SCAN": {"on_each_member's_sign": {"agree": 5, "disagree": 0}, "on_each_pair's_order": {"agree": 9, "disagree": 0, "too_close_to_tell": 1}, "mean_difference": 0.044, "mean_absolute_difference_as_percent_of_the_mean_size": 22.4, "mean_absolute_difference_in_changes_between_members_as_percent_of_their_mean_size": 29.3}}}]}